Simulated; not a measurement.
{"material": "amorphous In₅₃Zn₄₇ oxide", "family": "amorphous oxide semiconductors", "design": {"base": "Zn", "second": "In", "second_percent": 53, "third": null, "third_percent": 0, "fourth": null, "fourth_percent": 0}, "nominal_atomic_percent": {"In": 23.4, "O": 55.85, "Zn": 20.75}, "method": "One cell of this glass, which learned potentials quenched from the melt and DFT then relaxed. One cell's values scatter about the glass's. Springs kept the hot anions from pairing. So fast a quench leaves more disorder than a real glass has, and the composition may really crystallise or unmix. VASP then calculated the cells in r²SCAN+rVV10 at one k-point, without spin. A cell counts as relaxed if no force is over 0.15 eV/Å. A learned potential proposes how the ions follow a strain or a field, and directions in which it slides are pinned. That can leave one cell's modulus a fifth too high. The moduli are Voigt's averages, an upper bound. Neighbours are counted within 1.32 times the cation's usual distance to its three nearest anions, and their means are over the cations. The mean bond length averages each kind of bond's median. The formation energy is from the elements' crystals and molecules, whose runs had their own cutoff and k-meshes, with no correction. The electrons' responses are plain r²SCAN's. ε∞ is from our DFT code, by perturbation theory on a 3×3×3 mesh, with the cells as VASP had relaxed them. The ions' part of κ is VASP's, with Born charges from a finite field at one k-point. The spectrum is VASP's, of independent electrons on a 3×3×3 mesh, with the empty bands raised by HSE06's shift. Tauc's line is fitted where α is 30,000 to 200,000 per cm, and no gap is given where it ends well below the cells' lowest transitions. The index is at 633 nm, from our DFT code's ε∞, with that spectrum's dispersion.", "check_against_measurements": {"summary": "Against measurements on dense films and bulk glasses of oxides and oxynitrides, this method's mean error, and its root-mean-square error in a change, were: density 1% low and 5% (45 cases); Young's modulus 18% low and 21% (29 cases); index 1% high and 3% (34 cases); dielectric constant κ 3% low and 37% (76 cases); Tauc gap 13% low and 23% (31 cases, and 1 with no value). Over amorphous materials of all sorts, they were 1% high and 2% for 50 bond lengths, and 1% high and 13% for 53 coordination numbers. No formation energy or thermal conductivity was compared. Those cases had ε∞ from VASP's finite field at one k-point, so the index and κ with our DFT code's ε∞ haven't been compared with measurements.", "properties": {"density": {"bar": "met", "least_change_taken_as_resolved": "12%"}, "Young's modulus": {"bar": "missed, with an error in a change of 21% (23% among films), against a bar of 11% and 64% for predicting no change", "least_change_taken_as_resolved": "26%"}, "refractive index": {"bar": "missed, with an error in a change of 4.1% among films, against a bar of 3.5% and 19% for predicting no change", "least_change_taken_as_resolved": "7%"}, "dielectric constant κ": {"bar": "missed, with an error in a change of 37% (45% among films), against a bar of 15% and 90% for predicting no change", "least_change_taken_as_resolved": "57%"}, "mean bond length": {"bar": "missed, with an error in a change of 2.7% among films, against a bar of 2% and 22% for predicting no change", "least_change_taken_as_resolved": "4%"}, "mean coordination number": {"bar": "missed, with an error in a change of 13% (15% among films), against a bar of 10% and 69% for predicting no change", "least_change_taken_as_resolved": "17%"}}}, "atoms_in_the_cell": {"In": 24, "O": 57, "Zn": 21}, "density_g_per_cm3": 6.477, "youngs_modulus_gpa": 100.937, "mean_coordination": 5.0, "mean_bond_length_angstrom": 2.092, "formation_energy_ev_per_atom": -1.687, "static_dielectric_constant": 15.309, "refractive_index": 2.215, "bulk_modulus_gpa": 115.169, "shear_modulus_gpa": 37.276, "electronic_dielectric_constant": 4.529, "hse06_gap_between_levels_at_gamma_ev": 2.118, "failures": [], "structure_from_the_learned_potential": {"cubic_cell_side_angstrom": 10.924, "positions_angstrom": {"In": [[9.234, 3.241, 4.814], [3.867, 4.844, 3.049], [7.995, 0.125, 4.841], [1.476, 9.558, 0.836], [2.576, 9.903, 8.736], [0.124, 0.638, 3.183], [4.679, 2.13, 9.238], [7.238, 7.89, 10.483], [1.164, 5.763, 5.543], [9.936, 6.282, 10.773], [7.882, 3.237, 10.079], [10.16, 0.041, 7.057], [7.125, 2.627, 7.136], [4.924, 10.705, 6.557], [3.974, 0.372, 2.987], [4.228, 7.605, 1.72], [9.507, 5.624, 7.686], [7.098, 8.388, 7.12], [7.524, 5.613, 2.116], [10.102, 0.722, 10.792], [2.047, 6.633, 10.825], [9.155, 7.513, 4.933], [5.923, 2.769, 4.141], [4.032, 7.806, 5.355]], "O": [[8.621, 7.405, 1.087], [5.938, 4.183, 2.508], [10.351, 2.512, 9.774], [9.071, 4.418, 3.111], [0.518, 8.067, 10.489], [0.949, 1.356, 7.183], [7.988, 6.62, 6.462], [7.24, 3.886, 5.354], [8.337, 1.652, 0.715], [2.114, 7.819, 1.794], [0.987, 2.182, 4.473], [3.4, 5.976, 9.341], [7.375, 6.901, 3.827], [5.682, 3.612, 10.536], [2.053, 7.571, 5.013], [2.321, 3.091, 9.937], [0.285, 2.385, 1.605], [9.093, 1.494, 3.558], [8.975, 7.331, 9.144], [3.533, 10.916, 4.975], [5.833, 1.304, 2.588], [6.844, 9.963, 0.022], [0.734, 9.477, 7.725], [3.351, 9.032, 10.552], [10.432, 7.76, 3.367], [1.359, 0.264, 10.265], [4.909, 6.173, 6.416], [4.34, 1.073, 0.137], [1.706, 5.075, 3.616], [4.139, 3.615, 4.692], [3.706, 8.772, 7.307], [10.669, 7.069, 6.393], [8.767, 9.42, 5.989], [5.129, 3.184, 7.543], [0.296, 10.466, 5.078], [8.183, 4.125, 8.225], [0.206, 5.368, 9.144], [3.705, 0.605, 8.095], [4.606, 6.793, 3.595], [8.612, 4.665, 0.456], [4.95, 9.501, 2.232], [9.411, 10.498, 9.091], [6.15, 7.576, 8.799], [6.604, 10.269, 7.693], [6.887, 1.7, 9.044], [2.067, 0.159, 2.192], [10.447, 4.369, 6.061], [10.424, 10.308, 1.501], [6.282, 1.165, 5.501], [7.83, 9.869, 3.048], [5.972, 6.704, 0.759], [5.805, 8.966, 5.37], [3.528, 5.63, 1.108], [0.603, 5.439, 0.948], [3.289, 2.706, 2.158], [8.892, 1.561, 6.311], [2.206, 4.451, 6.827]], "Zn": [[1.517, 3.254, 2.935], [1.887, 0.669, 5.552], [7.287, 0.263, 1.656], [0.851, 6.574, 2.682], [0.858, 8.754, 5.868], [0.944, 3.038, 6.276], [4.146, 4.346, 6.461], [5.157, 2.703, 1.257], [4.889, 10.141, 0.175], [9.325, 8.827, 2.183], [10.375, 8.684, 8.969], [2.019, 4.663, 8.731], [9.266, 2.994, 1.86], [4.417, 7.139, 8.183], [6.366, 8.6, 3.508], [0.464, 3.712, 10.924], [1.178, 1.853, 8.977], [4.893, 5.325, 10.643], [7.453, 10.826, 9.28], [2.453, 1.65, 0.633], [6.572, 5.771, 5.388]]}}, "structure_relaxed_by_dft": {"cubic_cell_side_angstrom": 10.892, "positions_angstrom": {"In": [[9.222, 3.227, 4.798], [3.856, 4.826, 3.031], [7.958, 0.121, 4.839], [1.468, 9.527, 0.85], [2.572, 9.857, 8.721], [0.103, 0.625, 3.173], [4.597, 2.166, 9.222], [7.216, 7.874, 10.454], [1.154, 5.759, 5.529], [9.911, 6.276, 10.74], [7.799, 3.239, 10.067], [10.127, 0.046, 7.039], [7.092, 2.625, 7.12], [4.904, 10.679, 6.557], [3.967, 0.368, 2.982], [4.211, 7.592, 1.709], [9.475, 5.604, 7.666], [7.076, 8.343, 7.12], [7.512, 5.602, 2.113], [10.096, 0.741, 10.75], [2.041, 6.616, 10.792], [9.123, 7.504, 4.932], [5.92, 2.758, 4.127], [4.023, 7.807, 5.322]], "O": [[8.601, 7.379, 1.086], [5.937, 4.175, 2.503], [10.393, 2.496, 9.692], [9.067, 4.425, 3.109], [0.512, 8.049, 10.454], [0.956, 1.338, 7.14], [7.963, 6.583, 6.442], [7.229, 3.87, 5.337], [8.317, 1.66, 0.687], [2.101, 7.795, 1.799], [0.939, 2.182, 4.454], [3.388, 5.961, 9.31], [7.36, 6.882, 3.813], [5.655, 3.617, 10.508], [2.049, 7.555, 4.982], [2.43, 3.048, 9.857], [0.282, 2.353, 1.566], [9.041, 1.493, 3.531], [8.943, 7.315, 9.105], [3.521, 10.852, 4.961], [5.826, 1.292, 2.589], [6.84, 9.929, 0.039], [0.743, 9.46, 7.701], [3.353, 8.978, 10.532], [10.402, 7.73, 3.367], [1.374, 0.249, 10.247], [4.89, 6.169, 6.377], [4.323, 1.067, 0.148], [1.706, 5.054, 3.614], [4.13, 3.595, 4.669], [3.693, 8.75, 7.282], [10.64, 7.063, 6.394], [8.737, 9.398, 6.002], [5.096, 3.177, 7.516], [0.266, 10.431, 5.047], [8.151, 4.115, 8.221], [0.219, 5.348, 9.127], [3.67, 0.611, 8.083], [4.597, 6.776, 3.578], [8.597, 4.654, 0.449], [4.938, 9.479, 2.23], [9.394, 10.478, 9.067], [6.142, 7.478, 8.783], [6.539, 10.199, 7.728], [6.829, 1.701, 9.019], [2.056, 0.15, 2.209], [10.412, 4.373, 6.049], [10.387, 10.28, 1.485], [6.251, 1.159, 5.504], [7.819, 9.84, 3.053], [5.961, 6.7, 0.773], [5.808, 8.953, 5.358], [3.516, 5.615, 1.102], [0.603, 5.414, 0.947], [3.277, 2.706, 2.155], [8.862, 1.565, 6.296], [2.192, 4.444, 6.8]], "Zn": [[1.494, 3.245, 2.917], [1.878, 0.657, 5.516], [7.283, 0.267, 1.655], [0.851, 6.549, 2.683], [0.854, 8.732, 5.847], [0.926, 3.031, 6.269], [4.128, 4.345, 6.431], [5.144, 2.691, 1.255], [4.887, 10.117, 0.17], [9.297, 8.803, 2.18], [10.344, 8.658, 8.921], [2.029, 4.638, 8.703], [9.233, 2.994, 1.856], [4.402, 7.108, 8.146], [6.344, 8.572, 3.483], [0.424, 3.721, 10.865], [1.253, 1.822, 8.928], [4.891, 5.342, 10.606], [7.438, 10.817, 9.266], [2.431, 1.637, 0.649], [6.55, 5.748, 5.356]]}}, "run_times": ["melt and quench on the learned potential PET-MAD-S 1.6, 2 runs (102 atoms): 9,605 to 13,929 s each on 4 vCPUs (AMD EPYC).", "r²SCAN response to a field in our DFT code, 4 runs (102 to 104 atoms): 31 to 33 s each on one H100."]}